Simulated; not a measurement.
{"formula": "Y2Ru2Ge2C", "space_group": "C2/m", "property": "plasma frequency and Fermi velocity", "method": {"name": "r²SCAN", "program": "The DFT code and BoltzTraP2 26.3.1", "known_error": "In our tests on 28 metals, its plasma frequencies missed the measured ones by 13% in the median and were mostly too high, most of all in the magnets Fe and FeSn, at 1.7 and 2.6 times the measured."}, "notes": ["BoltzTraP2 interpolated the bands from 1231 irreducible k-points. The sums over the Fermi surface are at 300 K, without spin–orbit coupling. The plasma frequency is Drude's, unscreened. All electrons are taken to have one mean free path λ, which isn't calculated. Correlations that make electrons heavier are left out."], "structure": {"cell": {"a": 10.987, "b": 4.085, "c": 6.907, "beta": 127.93}, "sites": [["Y", "4i", 0.4389, 0, 0.7067], ["Ru", "4i", 0.1994, 0, 0.0944], ["Ge", "4i", 0.1568, 0, 0.6956], ["C", "2a", 0, 0, 0]], "relaxed_in": "r²SCAN", "starting_structure": "a calculated one from the Alexandria database"}, "values": {"plasma_frequency_eV": 3.14, "rms_fermi_velocity_1e5_m_per_s": 3.6, "resistivity_times_mean_free_path_1e-16_ohm_m2": 20.0, "lowest_plasma_frequency_eV": 2.58, "highest_plasma_frequency_eV": 3.71, "resistivity_times_mean_free_path_along_best_axis_1e-16_ohm_m2": 14.7, "resistivity_times_mean_free_path_along_worst_axis_1e-16_ohm_m2": 27.8}, "ground_state": {"method": "r²SCAN", "program": "dft", "energy_above_hull_meV_per_atom": 0, "magnetic_order": "none"}, "notes_on_the_results": {"notes": ["The plasma frequency is 3.71 eV along b, 3.01 at 5° from the normal to the bc plane and 2.58 at 5° from c, with a root mean square of 3.14. On their own k-mesh, these sums have 0.51 states per eV and atom at the Fermi level.", "The resistivity times λ is 14.7 × 10⁻¹⁶ Ω m² along b, 21.9 at 18° from the normal to the bc plane and 27.8 at 18° from c, with a harmonic mean of 20.0."]}, "run_times": {"this_property": ["r²SCAN single point with band energies, 5 runs (7 atoms, 360 k-points): from 9 s (bands at 176 k-points) to 24 s (bands at 1,231 k-points) on 16 vCPUs (AMD EPYC), summing to 67 s.", "BoltzTraP2, band interpolation and Boltzmann transport, 3 runs (7 atoms, 4 bands): from 3 s (176 irreducible k-points) to 6 s (1,231 irreducible k-points) on 4 vCPUs (Intel Xeon), summing to 12 s.", "Together these used 19 vCPU-minutes."]}}